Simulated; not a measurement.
{"formula": "Sc2Se2S", "space_group": "C2/m", "property": "point defect", "of": {"defect": "Se on S's site"}, "method": {"name": "DD-RSH-CAM supercell at one k-point, with the atoms held where r²SCAN left them after a search in PBEsol, and corrected for its size", "program": "VASP 6.6.1, with our DFT code for the band gap and the permittivities, and pydefect 0.10.1 for the correction"}, "notes": ["Charges from +2 to −2 were calculated, in a supercell of 50 atoms whose images lie 10.5 Å apart. There, at one mean-value k-point, away from Γ, VASP relaxed 15 defect structures with PBEsol, and then, with r²SCAN, the best at each charge that the defect held. A relaxation stops, often at its first step in the second functional, once it is predicted to gain under 4 meV more in the first or 8 meV in the second, and that gain is counted. One that runs out of steps may have up to 50 meV left. The size correction (after Kumagai and Oba) uses a static permittivity of 21 to 25 by axis.", "An electron that might trap itself beside it wasn't sought. Only the nearest neighbours are listed, so longer bonds may be left out."], "values": {"host_band_gap_eV": 1.8, "stable_charges": [0], "transition_levels": []}, "structure": {"cell": {"a": 6.524, "b": 11.458, "c": 6.487, "beta": 107.19}, "sites": [["Sc", "2a", 0, 0, 0], ["Sc", "2d", 0, 0.5, 0.5], ["Sc", "4g", 0, 0.3376, 0], ["Se", "8j", 0.2422, 0.164, 0.252], ["S", "4i", 0.2746, 0, 0.7685]], "relaxed_in": "r²SCAN", "starting_structure": "a calculated one, made by putting other elements into a structure from the Materials Project or the Crystallography Open Database and relaxing it with the learned potential PET-OMat"}, "ground_state": {"method": "r²SCAN", "program": "our DFT code", "energy_above_hull_meV_per_atom": 8, "magnetic_order": "none"}, "notes_on_the_results": {"notes": ["VASP then ran DD-RSH-CAM on one of the defect's structures and on the perfect cell, with the atoms held. Those are the states that were stable in r²SCAN or might become so, and the hybrid hasn't tested any other charge. The valence-band top is the perfect cell's highest level, moved by r²SCAN's step from its k-point to the true top, and the gap of 1.8 eV is DD-RSH-CAM's by our DFT code. DD-RSH-CAM's share of exact exchange falls from 100% at short range to 12% at long range, which is the inverse of the crystal's electronic permittivity, and is half way between at 0.4 Å.", "The defect is neutral at every Fermi level, with no level found in the gap. No positive state was found to be stable in the gap. No negative state was found to be stable in the gap.", "Counting from the valence-band top, the study from r²SCAN's energies, in HSE06's gap of 1.5 eV, has no level in the gap.", "At a charge of 0, it has 4 Sc at 2.65 to 2.71 Å, where S had 4 Sc at 2.56 to 2.66 Å.", "The remaining notes are on the crystal's structure and ground state.", "At its size, the gap in r²SCAN is typically 20 to 40% too narrow, by our tests, and can be under half the real one."], "on_the_method": {"known_error": "This sort of defect wasn't checked systematically, but donors' levels deeper than 0.1 eV were 0.4 eV from measured ones on average, and anion vacancies' 0.2 eV."}}, "run_times": {"this_property": ["Our DFT code, r²SCAN DFPT permittivity and Born charges with their ground state (10 atoms, 80 k-points, further k-points of its own for the field's response): 56 s on 16 vCPUs (AMD EPYC).", "Our DFT code, RPA@r²SCAN dielectric matrix at one q-point with its ground state (10 atoms, 3 k-points, 966 empty bands, 150 eV screening cutoff): 11 s on 16 vCPUs (AMD EPYC).", "Our DFT code, DD-RSH-CAM single point (10 atoms, 80 k-points): 1.7 min on 16 vCPUs (Intel Xeon 6975P-C).", "Our DFT code, DD-RSH-CAM's screened stand-in single point with band energies (10 atoms, 80 k-points, bands at 2 k-points): 2.4 min on 16 vCPUs (Intel Xeon).", "Our DFT code, r²SCAN single point (10 atoms, 36 k-points): 5 s on 4 vCPUs (AMD EPYC 9R45).", "Our DFT code, HSE06 single point with band energies (10 atoms, 80 k-points, bands at 2 k-points): 2.6 min on 16 vCPUs (Intel Xeon).", "Our DFT code, r²SCAN single point with band energies (10 atoms, 100 k-points, bands at 4 k-points): 13 s on 4 vCPUs (Intel Xeon 6975P-C).", "Our DFT code, r²SCAN DFPT Γ-point phonons, permittivity and Born charges with their ground state (10 atoms, 80 k-points, further k-points of its own for the field's response): 3.5 min on 4 vCPUs (Intel Xeon Gold 6455B).", "pydefect, finite-size charge corrections, 12 runs: 2 to 4 s each on 4 vCPUs (AMD EPYC), summing to 38 s.", "Its runs, timed or not, include those on the perfect crystal, and the semilocal search for the defect's structures."]}}